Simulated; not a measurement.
{"formula": "Ca2NbNi3As4", "space_group": "P-4m2", "property": "Bader charges", "method": {"name": "r²SCAN, with Bader's analysis of the density", "program": "our DFT code", "known_error": "In our tests on over 100 crystals, our DFT code's and VASP's mean charges of an element differed by 0.01 e in the median, and by about 0.3 e at most, in perchlorates, where our DFT code's match a calculation with all the electrons."}, "notes": ["Sites are numbered by element in the order of the structure's list, and are given only where an element's atoms differ by 0.05 e or more.", "A Bader charge is not an oxidation state: in a salt it's usually smaller, and in an alloy it also counts how the atoms share the space.", "Our own script averages the atoms' charges, and gives any maximum of the density on a bond between two like atoms of a non-metal or metalloid to those atoms.", "Electrons between the atoms, as in an electride, count as an atom's unless the density has a maximum there."], "values": {"mean_charges_e": {"Ca": 1.41, "Nb": 1.03, "Ni": -0.22, "As": -0.8}, "charges_of_unlike_sites_e": {"As1": -0.47, "As2": -0.46, "As3": -1.13}, "mean_basin_volumes_Å3": {"Ca": 13.2, "Nb": 16.7, "Ni": 14.5, "As": 21.5}}, "structure": {"cell": {"a": 4.132, "c": 10.097}, "sites": [["Ca", "2g", 0, 0.5, 0.2711], ["Nb", "1a", 0, 0, 0], ["Ni", "1b", 0.5, 0.5, 0], ["Ni", "2g", 0, 0.5, 0.6149], ["As", "1c", 0.5, 0.5, 0.5], ["As", "1d", 0, 0, 0.5], ["As", "2g", 0, 0.5, 0.8511]], "relaxed_in": "r²SCAN", "starting_structure": "a calculated one from the Alexandria database"}, "ground_state": {"method": "r²SCAN", "program": "our DFT code", "energy_above_hull_meV_per_atom": 80, "magnetic_order": "none"}, "run_times": {"this_property": ["Our DFT code, r²SCAN single point with Bader charges (10 atoms, 576 k-points): 2.4 min on 4 vCPUs (Intel Xeon)."]}}